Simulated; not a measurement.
{"formula": "MgMoO4", "space_group": "I4_1/amd", "property": "elastic stiffness", "method": {"name": "r²SCAN, from the stresses under small strains with the atoms relaxed, at 0 K", "program": "dft", "known_error": "In our tests of r²SCAN on semiconductors and insulators without moments, the bulk modulus was typically 6% from the measured one (167 crystals), and the shear modulus 4%, mostly too high (57)."}, "notes": ["The remaining notes are on the crystal's structure and ground state.", "In a wide-gap oxide of Ti, V, Nb, Ta, Mo or W, the gap in r²SCAN is typically 0 to 15% below the measured edge of absorption, by our tests."], "caution": "Some of these results are doubtful; see the notes after them.", "structure": {"origin_choice": 2, "cell": {"a": 6.725, "c": 6.638}, "sites": [["Mg", "4a", 0, 0.75, 0.125], ["Mo", "4b", 0, 0.25, 0.375], ["O", "16h", 0, 0.0402, 0.2152]], "relaxed_in": "r²SCAN", "starting_structure": "a guess, made by putting other elements into a known structure and scaling its cell"}, "values": {"bulk_modulus_GPa": null, "shear_modulus_GPa": null, "young_modulus_GPa": null, "poisson_ratio": null, "elastically_stable": null, "elastic_constants_GPa": null, "density_g_per_cm3": 4.08}, "ground_state": {"method": "r²SCAN", "program": "dft", "energy_above_hull_meV_per_atom": 88, "magnetic_order": "none"}, "notes_on_the_results": {"notes": ["A strain of about 1% moves atoms by up to 0.27 Å, too far for the stresses to be taken as linear in it, so there are no reliable elastic constants. The crystal is very soft along that motion, or unstable. Atoms of the site O move furthest, one of them roughly along [101], under the strain ε₂ = −1%, ε₅ = +1.5% (x along a and y in the plane of a and b).", "A linear fit to the stresses all the same gives, in GPa, C₁₁ = 133, C₁₂ = 99.3, C₁₃ = 65.8, C₃₃ = 109, C₄₄ = −75.7, C₆₆ = 32.7 (atoms relaxed under strains of about 1%, x along a and y in the plane of a and b). By those the crystal would be mechanically unstable, but such a fit can't show that it is. These numbers may be far off, and don't count as results.", "The remaining notes are on the crystal's structure and ground state.", "The crystal lies 88 meV per atom above another structure of this formula, a measured one (COD 2300504) in space group C2/m."]}, "run_times": {"this_property": ["r²SCAN relaxation in a fixed cell for the elastic constants, 2 runs (12 atoms, 5×5×5 k-mesh): 13 s (7 steps) and 14 s (8 steps) on 16 vCPUs (AMD EPYC).", "r²SCAN relaxation in a fixed cell for the elastic constants, 2 runs (12 atoms, 5×5×5 k-mesh, 4 steps): 16 to 17 s each on 4 vCPUs (AMD EPYC).", "Together these used 9.4 vCPU-minutes."]}}